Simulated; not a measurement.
{"formula": "La6NiRhIr2", "space_group": "R3", "property": "relaxed structure and formation energy", "method": {"name": "r²SCAN", "program": "our DFT code", "known_error": "On alloys and other crystals with few anions or none in our tests, it missed measured formation enthalpies by 0.05 eV per atom and volumes by 1.5% on average. Its competing phases and elements may have used any of our builds. Put on one zero, their energies agreed within 0.13 meV per atom in nine of ten, but about one magnetic run in fifty ended in another state."}, "notes": ["A learned potential took the relaxation's first steps, and DFT finished it. No distortion of lower symmetry was looked for, except any that an order of spins or orbitals brings, so the crystal may be unstable against one.", "The values with spin–orbit coupling rest on a further run, with no atom moved. All the others leave it out. In our tests on six compounds, our DFT code and VASP differed by 0.01 eV per atom on average in the coupling's effect on the formation energy.", "The hull is built from a list of measured and predicted phases of these elements, in the same method. Most of those were relaxed by a learned potential and then loosely by DFT, which in a few left the potential's cell as it was.", "In our tests the cohesive energies of 22 transition metals missed by 0.4 eV per atom on average, and a compound carries its elements' errors in proportion.", "The states at the Fermi level are averaged over about 0.1 eV.", "A label such as La1 counts that element's sites, in the structure's order.", "The formation energy is relative to double hcp La, ferromagnetic fcc Ni, fcc Rh and fcc Ir.", "Our list of phases has no other structure of this formula, so none was compared."], "values": {"formation_energy_eV_per_atom": -0.583, "energy_above_hull_meV_per_atom": 44, "cohesive_energy_eV_per_atom": 5.38, "band_gap_eV": 0.0, "states_at_fermi_level_per_eV_per_atom": 0.7, "unenhanced_sommerfeld_coefficient_mJ_per_K2_per_mol_of_atoms": 1.64, "density_g_per_cm3": 7.78, "volume_Å3_per_atom": 29.45, "magnetic_order": "none", "formation_energy_with_spin_orbit_eV_per_atom": -0.565, "band_gap_with_spin_orbit_eV": 0.0, "states_at_fermi_level_with_spin_orbit_per_eV_per_atom": 0.71, "dimensions_of_bonding": 3, "is_polar": true, "nearest_neighbours_Å": {"La–Ni": 2.84, "La–Rh": 2.88, "La–Ir": 2.89}, "neighbours": {"La1": "1 Rh at 2.88 Å, 2 Ir at 2.89 and 2.93 Å and 1 Ni at 3.00 Å", "La2": "1 Ni at 2.84 Å, 2 Ir at 2.89 and 2.93 Å and 1 Rh at 2.94 Å", "Ni": "6 La (3 at 2.84 and 3 at 3.00 Å) and 1 Ir at 3.06 Å", "Rh": "6 La (3 at 2.88 and 3 at 2.94 Å) and 1 Ir at 3.16 Å", "Ir1": "6 La (3 at 2.89 and 3 at 2.93 Å) and 1 Rh at 3.16 Å", "Ir2": "6 La (3 at 2.89 and 3 at 2.93 Å) and 1 Ni at 3.06 Å"}, "lowest_mixture_of_other_formulas": [{"formula": "La2Ir", "space_group": "Pnma", "share_of_atoms": 0.6, "formation_energy_eV_per_atom": -0.685, "structure_is_from": "Alexandria"}, {"formula": "La4Rh3", "space_group": "I-43d", "share_of_atoms": 0.233, "formation_energy_eV_per_atom": -0.736, "structure_is_from": "the Materials Project"}, {"formula": "La7Ni16", "space_group": "I-42m", "share_of_atoms": 0.085, "formation_energy_eV_per_atom": -0.278, "structure_is_from": "the Materials Project"}, {"formula": "LaNi", "space_group": "Cmcm", "share_of_atoms": 0.082, "formation_energy_eV_per_atom": -0.264, "structure_is_from": "the Materials Project"}], "energy_above_that_mixture_meV_per_atom": 44}, "structure": {"cell": {"a": 7.188, "c": 19.744}, "sites": [["La", "9b", 0.0016, 0.3368, 0], ["La", "9b", 0.004, 0.6686, 0.8342], ["Ni", "3a", 0, 0, 0.4258], ["Rh", "3a", 0, 0, 0.9204], ["Ir", "3a", 0, 0, 0.0802], ["Ir", "3a", 0, 0, 0.5809]], "relaxed_in": "r²SCAN", "before_relaxation": {"source": "a calculated one from the Alexandria database", "space_group": "R3", "cell": {"a": 7.206, "c": 19.849}, "sites": [["La", "9b", 0.0005, 0.3367, 0], ["La", "9b", 0.0044, 0.6685, 0.834], ["Ni", "3a", 0, 0, 0.4239], ["Rh", "3a", 0, 0, 0.9197], ["Ir", "3a", 0, 0, 0.0807], ["Ir", "3a", 0, 0, 0.5812]]}}, "notes_on_the_results": {"notes": ["No lower state came from starting with parallel spins."]}, "run_times": {"relaxation_and_ground_state": ["The learned potential PET-OMat, first guess at the structure, which DFT may not use (10 atoms): 9 s on 4 vCPUs (AMD EPYC).", "Our DFT code, r²SCAN single point, 4 runs (10 atoms): from 15 s (5×5×5 k-mesh, light settings) to 54 s (50 k-points, spin-polarised) on 4 vCPUs (AMD EPYC), summing to 2.5 min.", "Our DFT code, r²SCAN single point (10 atoms, 7×7×7 k-mesh): 20 s on 16 vCPUs (AMD EPYC).", "Our DFT code, r²SCAN relaxation (10 atoms, 162 k-points, 5 steps): 23 s on 16 vCPUs (AMD EPYC).", "Our DFT code, r²SCAN single point with band energies (10 atoms, 196 k-points, bands at 145 k-points): 30 s on 16 vCPUs (AMD EPYC).", "Our DFT code, r²SCAN single point with density of states (10 atoms, 4×4×4 k-mesh, 8×8×8 k-mesh for the density of states): 14 s on 16 vCPUs (AMD EPYC).", "Our DFT code, r²SCAN+SOC single point with density of states (10 atoms, 4×4×4 k-mesh, 8×8×8 k-mesh for the density of states): 70 s on 16 vCPUs (AMD EPYC).", "Together these used 53 vCPU-minutes."]}}